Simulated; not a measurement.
{"formula": "Ba2MnTe3", "space_group": "Pnma", "property": "vacancy", "of": {"defect": "Mn vacancy", "charge": 0}, "method": {"name": "r²SCAN+rVV10 supercell, relaxed in a fixed cell", "program": "dft", "known_error": "In 25 pure metals the vacancy's energy was 0.3 eV from the measured one on average and up to 1.1 eV off, and five vacancies other than O's in compounds with a gap were 0.2 to 1.1 eV too low; no alloy or metallic compound was checked, and of magnetic compounds only two oxides, whose O vacancies were 0.3 and 0.9 eV too high."}, "notes": ["It is in an antiferromagnetic supercell of 96 atoms that repeats every 13.6 Å.", "In the compound the chemical potential of Mn is at most its element's, and wherever it is lower, the vacancy costs less by as much.", "Only the neutral defect was calculated, though in a crystal with a gap a charged one may cost less.", "The values leave out spin–orbit coupling.", "The remaining notes are on the crystal's structure and ground state.", "Without a U, the gap in r²SCAN+rVV10 of a compound with moments on an open d shell can be several times too narrow.", "With spin–orbit coupling a gap in r²SCAN+rVV10 is usually too narrow, so it needn't be nearer the real one than the gap without.", "r²SCAN+rVV10 can choose the wrong magnetic order, or give one to a crystal that really has none."], "caution": "The crystal's structure or ground state is in some doubt; see the notes after the results.", "values": {"formation_energy_with_its_atom_put_in_its_element_eV": 2.51, "the_same_with_no_atom_moved_eV": 2.9, "element_as": "antiferromagnetic δ-Mn (space group Im-3m, lower in r²SCAN+rVV10 than its usual form)", "change_of_net_moment_muB": 5.0}, "structure": {"cell": {"a": 9.706, "b": 4.737, "c": 18.956}, "sites": [["Ba", "4c", 0.0805, 0.25, 0.2121], ["Ba", "4c", 0.2481, 0.25, 0.9583], ["Mn", "4c", 0.1309, 0.25, 0.6354], ["Te", "4c", -0.0001, 0.25, 0.3993], ["Te", "4c", 0.186, 0.25, 0.7757], ["Te", "4c", 0.3802, 0.25, 0.5714]], "relaxed_in": "r²SCAN+rVV10", "starting_structure": "a measured one from the Crystallography Open Database"}, "ground_state": {"method": "r²SCAN+rVV10", "program": "dft", "energy_above_hull_meV_per_atom": 0, "magnetic_order": "antiferromagnetic"}, "notes_on_the_results": {"notes": ["Relaxing moves the nearest atoms: 4 Te by between 0.80 Å inwards and 0.26 Å outwards. The only distance that shortens by 0.4 Å or more, to under 3.6 Å, is Te–Te, from 4.31 to 2.83 Å.", "The crystal's gap in r²SCAN+rVV10 is 1.54 eV, and the vacancy leaves 2.0 empty states in it, about 1.1 eV above the valence band.", "A learned potential (PET-OMat) gave DFT its first guess, and found no other low minimum by pushing the atoms around this vacancy. Eight further starting structures for DFT had a new bond between two of the vacancy's anions, or one anion moved into the empty site. One of the first kind gave the lowest form. Also relaxed: the same site from its first guess, 0.20 eV higher (its largest move is Ba's 0.21 Å); the same site from a starting structure with bonded anions, 0.26 eV higher (its largest move is Te's 0.96 Å and its shortest new contact is Te–Te at 2.84 Å).", "The remaining notes are on the crystal's structure and ground state.", "The ground state's band edges weren't searched for again with spin–orbit coupling, so its gap with that may be too wide."]}, "run_times": {"this_property": ["The learned potential PET-OMat, relaxations of a supercell with a vacancy (95 atoms, 1 defect position): 41 s on 16 vCPUs (AMD EPYC).", "r²SCAN+rVV10 relaxation in a fixed cell, 10 runs (2 k-points, spin-polarised): from 1.8 min (96 atoms, 5 steps) to 7.0 min (95 atoms, 19 steps) on 16 vCPUs (AMD EPYC), summing to 41 min.", "r²SCAN+rVV10 single point, 11 runs (spin-polarised): from 27 s (48 atoms, 4 k-points) to 1.7 min (95 atoms, 4 k-points) on 16 vCPUs (AMD EPYC), summing to 12 min.", "Together these used 14 vCPU-hours.", "Its runs, timed or not, include those on the perfect crystal, but not any shared ones behind its element's energy."]}}